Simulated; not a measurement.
{"formula": "Y2MnN3", "space_group": "Immm", "property": "electric field gradients and quadrupole couplings", "method": {"name": "r²SCAN", "program": "dft", "known_error": "In our tests on 74 crystals, none a known magnet or with a U, 83 quadrupole couplings lay typically 10% from the measured ones, but small ones can be far off, and in four salts with nearly degenerate d orbitals Fe's Mössbauer splittings were mostly 1.6 to 3 times too large."}, "notes": ["The gradients are for atoms at rest. Vzz is the tensor's principal value of largest size. A coupling is the size of eQVzz/h, for the isotope's tabulated quadrupole moment Q (Stone, IAEA, INDC(NDS)-0833, 2021). A site's number counts its element's sites in the structure's order.", "The gradients are those of the magnetic state, whose order, uneven filling of the orbitals or slight distortion can give a site a gradient or an asymmetry that the structure's symmetry forbids. Where it makes a site's atoms differ, the largest is given. An NQR line leaves out the hyperfine field of that order, which would split it.", "The remaining notes are on the crystal's structure and ground state.", "r²SCAN can choose the wrong magnetic order, or give one to a crystal that really has none."], "caution": "The crystal's structure or ground state is in some doubt; see the notes after the results.", "values": {"sites": {"Y": {"Vzz_1e21_V_per_m2": -1.47, "asymmetry": 0.14}, "Mn": {"Vzz_1e21_V_per_m2": 14.8, "asymmetry": 0.39, "Vzz_axis": "along a", "isotope": "55Mn", "quadrupole_coupling_size_MHz": 118, "highest_NQR_line_MHz": 34.4}, "N1": {"Vzz_1e21_V_per_m2": -3.1, "asymmetry": 0.51, "isotope": "14N", "quadrupole_coupling_size_MHz": 1.53, "highest_NQR_line_MHz": 1.35}, "N2": {"Vzz_1e21_V_per_m2": -1.35, "asymmetry": 0.22, "isotope": "14N", "quadrupole_coupling_size_MHz": 0.67, "highest_NQR_line_MHz": 0.54}}}, "structure": {"cell": {"a": 3.322, "b": 3.743, "c": 12.404}, "sites": [["Y", "4i", 0, 0, 0.3484], ["Mn", "2a", 0, 0, 0], ["N", "2d", 0.5, 0, 0.5], ["N", "4i", 0, 0, 0.1618]], "relaxed_in": "r²SCAN", "starting_structure": "a guess, made by putting other elements into another crystal's structure, and relaxing or resizing it with learned potentials"}, "ground_state": {"method": "r²SCAN", "program": "dft", "energy_above_hull_meV_per_atom": 28, "magnetic_order": "antiferromagnetic"}, "notes_on_the_results": {"notes": ["By Löwdin's projections, Mn's d orbitals hold 5.36 electrons, and dxy + dx²−y² − (dxz + dyz)/2 − dz² is −0.09, with z along the axis of Vzz. These counts move charge from anions to cations, so they compare only between sites with like neighbours, and to about 0.03 electron. A positive imbalance makes Vzz more positive, but uneven p orbitals, which aren't counted, often outweigh it.", "The remaining notes are on the crystal's structure and ground state.", "Calculated moments can open a gap as narrow as this crystal's in one that is really a metal, as r²SCAN's do in TaSe₂, though a real gap may also be wider."]}, "run_times": {"this_property": ["r²SCAN single point with electric field gradients (12 atoms, 256 k-points, spin-polarised): 14 s on 16 vCPUs (AMD EPYC).", "r²SCAN single point (12 atoms, 256 k-points, spin-polarised): 18 s on 16 vCPUs (AMD EPYC).", "Together these used 8.5 vCPU-minutes."]}}